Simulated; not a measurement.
{"step": "BH3* → BH2* + H*", "covered_by": "acac*, 4 in the cell, or 2.5 a nm²", "abbreviations": {"acac": "acetylacetonate, C5H7O2"}, "face": "Ru(0001)", "about": "Part of a network of reactions for the thermal atomic layer deposition of Ru on itself. The slab was cut from the crystal at rev-vdW-DF2's lattice (a = 2.711, c = 4.276 Å), and is 6.4 Å thick, with its lowest 50% of atoms held. In rev-vdW-DF2's tests of this slab with Cl, CO and an adatom, a finer k-mesh than the energies' moved an energy of adsorption by up to 0.01 eV (0.5%), a wider cell (where the site was the same) by 0.01 eV (0.6%), and more held layers by 0.07 eV (3.3%), where the percentages are of those energies' mean size.", "method": "Plane-wave PAW DFT in our DFT code. rev-vdW-DF2 made the structures and vibrations, from starts that learned potentials proposed, and r²SCAN+rVV10, optB88-vdW and RPBE are single points on those structures. optB88-vdW is close kin to rev-vdW-DF2, so their agreement shows little. RPBE has no dispersion, so it binds large fragments too weakly, to the slab and to each other. A star marks what is adsorbed. Energies are electronic, with no zero-point energy unless they say so. PET-MAD ran with D3 dispersion. The slab is Ru100, with its lowest 50 atoms held, in a cell of 1.59 nm² by 25 Å, with a dipole correction. Its k-mesh is 2×2 shifted for structures and 3×3 shifted for energies, which are extrapolated from a Gaussian smearing of 0.2 eV. Each energy had a search for lower electronic states. rev-vdW-DF2's also tested for a magnet, and the other methods have spin only where it found one. In a bond or a structure the slab's atoms are marked (s) and the layer's (l), and z is from the slab's highest atom under the layer alone. Atoms count as bonded within 1.22 times the sum of their covalent radii plus 0.1 Å, and hollows of different stacking aren't told apart. Wavenumbers are with the slab held still, so by the reduced mass the stretch of a bond to one of its atoms is too low, by up to about half where that atom is much the lighter. The layer is held still too, so the stretch of a heavy atom's bond to one of its light atoms can be several times too low. The layer's copies are spectators, and whatever the equation names is added to them. Every structure has that same count, which stay whole on the slab but are arranged anew, and its energy is taken against the layer alone, as its own search arranged it, which needn't be the lowest way. What is added can squeeze the spectators into the rest of a small cell, which can cost more than on a wide face at this coverage. Only a metal atom that is added, bare or in a complex, may bond to spectators, and not if one of its ligands is their like. Any other bond to one counts as another species, and so as another step. Whether such a layer would form, or last at a process's temperature, isn't tested here. Each reactant and product is at its lowest found, in a cell of its own with the whole layer.", "the_layer_alone_in_rev-vdW-DF2": {"copies_by_their_bonds": {"C to 1 Ru (×2); O to 1 Ru (×2)": 2, "C to 1 Ru (×3); O to 1 Ru; O to 2 Ru": 1, "C to 1 Ru; H to 1 Ru (×2); O to 1 Ru (×2)": 1}}, "search": "The learned potential PET-MAD began 18 scans and 40 guesses with the bonds half made, tried tops in 64 further arrangements of the spectators, and refined the lowest. DFT tried 3 of its lowest paths, and a lower one may exist. Moves between sites, of the spectators too, are taken to be faster than the step.", "known_errors": ["Against 15 barriers of small molecules on Ru, Rh, Ir and NiAl, derived from measurements (three are those of functionals that match molecular beams, one of them RPBE), the mean absolute error was 0.41 eV (46% of the mean size) in rev-vdW-DF2, 0.50 (55%) in r²SCAN+rVV10, 0.35 (39%) in optB88-vdW and 0.16 (18%) in RPBE. On average rev-vdW-DF2 put the 7 from the gas 0.56 eV (77%) too low, the 5 splittings on the surface 0.29 eV (31%) too low and the 3 recombinations 0.28 eV (22%) too high. In rev-vdW-DF2, 29 differences between them of over 0.2 eV (0.87 on average) were 58% off, and 86% had the right sign. So rev-vdW-DF2 missed our pass mark (0.2 eV and 25%, with differences under 50% off and 85% right in sign). RPBE met it. Trends between faces are barely tested. No measured case had a halogen, a precursor or a large ligand, or was on Mo or a silicide.", "That check is of clean faces. Among spectators only two values were checked, water's binding among O on Ru and CO's barrier to burning among O on Rh (with 0.44 of a layer, against the measured 0.5), and the mean absolute error was 0.18 eV (20% of the mean size) in rev-vdW-DF2, 0.33 (37%) in r²SCAN+rVV10, 0.18 (21%) in optB88-vdW and 0.27 (30%) in RPBE. These are too few for a pass.", "A lower arrangement may exist. A fragment that is no step's reactant has seldom had such a start.", "Of 161 random states and tops on covered faces, a search twice as long from another seed found one lower by over 0.1 eV for 29 (18%), by 1.12 eV at most, and only a higher one for 25. It found one for 1 of the 2 that had none.", "In 14 random cases with no spin in the narrower cells, VASP's r²SCAN+rVV10 gave the saddles' heights over their two ends within 0.008 eV of this program's on average (1.0% of their mean size), and 0.04 eV at worst."], "outcome": "The top is a saddle that was converged on DFT's forces, with a negative curvature along its mode. DFT relaxations from its two sides gave the structures before and after it. Those could stop at 0.05 eV/Å, so either may be a shelf and no true minimum.", "top_above_the_reactants_eV": {"covered": {"rev-vdW-DF2": 0.31, "r²SCAN+rVV10": 0.44, "optB88-vdW": 0.22, "RPBE": 0.02, "range": "0.42 eV, 170% of their mean size (0.22 eV without RPBE)"}, "clean": {"rev-vdW-DF2": 0.31, "r²SCAN+rVV10": 0.28, "optB88-vdW": 0.32, "RPBE": 0.33}}, "top_above_the_free_molecule_eV": {"covered": {"rev-vdW-DF2": -2.62, "r²SCAN+rVV10": -2.79, "optB88-vdW": -2.47, "RPBE": -1.95, "range": "0.84 eV, 34% of their mean size (0.32 eV without RPBE)", "signs": "agree"}, "clean": {"rev-vdW-DF2": -2.7, "r²SCAN+rVV10": -3.06, "optB88-vdW": -2.44, "RPBE": -2.04}}, "top_above_the_products_eV": {"covered": {"rev-vdW-DF2": -0.04, "r²SCAN+rVV10": -0.08, "optB88-vdW": -0.03, "RPBE": 0.11, "range": "0.19 eV, of values near zero (0.05 eV without RPBE)"}, "clean": {"rev-vdW-DF2": 0.23, "r²SCAN+rVV10": 0.23, "optB88-vdW": 0.21, "RPBE": 0.21}}, "reaction_energy_eV": {"covered": {"rev-vdW-DF2": 0.35, "r²SCAN+rVV10": 0.51, "optB88-vdW": 0.26, "RPBE": -0.09, "range": "0.60 eV, 198% of their mean size (0.25 eV without RPBE)", "signs": "differ, but only by RPBE's"}, "clean": {"rev-vdW-DF2": 0.08, "r²SCAN+rVV10": 0.05, "optB88-vdW": 0.11, "RPBE": 0.12}}, "rise_of_the_top_from_the_clean_face_eV": {"rev-vdW-DF2": 0.07, "r²SCAN+rVV10": 0.27, "optB88-vdW": -0.03, "RPBE": 0.08, "range": "0.30 eV, 267% of their mean size (0.30 eV without RPBE)", "signs": "too near zero to tell"}, "rates": {"about": "By transition-state theory, at kT/h over the highest in free energy of the top and the two sides, with no tunnelling, diffusion or count of equivalent paths. Where two fragments meet, a constant is per site, and is to be multiplied by both coverages. The adsorbate's atoms vibrate harmonically on a rigid slab, with imaginary modes and those under 50 cm⁻¹ raised to that, which understates the entropy of what is loosely bound. They leave out the layer's own vibrations and the entropy of its arrangements.", "°C": [200, 300, 400], "forward": {"rev-vdW-DF2_zero_point_change_to_the_top_eV": -0.09, "rev-vdW-DF2_prefactor_over_the_top_at_300_°C_per_s": "2.1e+13", "log10_rate_constant_per_s": {"rev-vdW-DF2": [10.0, 10.6, 11.1], "r²SCAN+rVV10": [8.2, 9.2, 9.9], "optB88-vdW": [11.0, 11.5, 11.8], "RPBE": [13.0, 13.1, 13.1], "range": [4.8, 3.9, 3.2], "range_without_RPBE": [2.8, 2.3, 1.9]}}, "backward": {"rev-vdW-DF2_zero_point_change_to_the_top_eV": -0.04, "rev-vdW-DF2_prefactor_over_the_top_at_300_°C_per_s": "1.4e+13", "log10_rate_constant_per_s": {"rev-vdW-DF2": [13.0, 13.1, 13.1], "r²SCAN+rVV10": [13.0, 13.1, 13.1], "optB88-vdW": [13.0, 13.1, 13.1], "RPBE": [11.3, 11.7, 11.9], "range": [1.7, 1.4, 1.2], "range_without_RPBE": [0.0, 0.0, 0.0]}}, "from_the_gas": {"about": "Of an ideal gas that is trapped at every collision, and then either leaves or takes this step, on 15 sites a nm². It assumes a free way to where the path begins, which may be a ready hole in the layer, so the real chance may be orders of magnitude lower.", "collisions_per_site_and_s_at_10_Pa": [22000.0, 20000.0, 18000.0], "log10_chance_per_collision_if_the_way_in_is_free": {"rev-vdW-DF2": [0.0, 0.0, 0.0], "r²SCAN+rVV10": [0.0, 0.0, 0.0], "optB88-vdW": [0.0, 0.0, 0.0], "RPBE": [0.0, 0.0, 0.0], "range": [0.0, 0.0, 0.0], "range_without_RPBE": [0.0, 0.0, 0.0]}}}, "in_rev-vdW-DF2": {"apart": {"BH3*": "B to 3 Ru; H to 1 Ru (×3)", "BH2*": "B to 3 Ru; H to 1 Ru", "H*": "H to 3 Ru"}, "along_the_path": {"before": {"eV_against_the_top_on_the_structures_mesh": -0.22, "parting_B1–H2_Å": 1.37, "bonded": "B to 3 Ru; H to 1 Ru (×2)"}, "top": {"eV_against_the_top_on_the_structures_mesh": 0.0, "parting_B1–H2_Å": 2.21, "bonded": "B to 3 Ru; H to 1 Ru (×2)"}, "after": {"eV_against_the_top_on_the_structures_mesh": -0.07, "parting_B1–H2_Å": 2.83, "bonded": "B to 3 Ru; H to 2 Ru; H to 1 Ru"}}, "at_the_top": {"bonds_to_the_slab_Å": {"B1–Ru(s)": [2.17, 2.17, 2.19], "H2–Ru(s)": [1.64], "H3–Ru(s)": [1.73]}, "own_bonds_Å": {"B1–H3": 1.38, "B1–H4": 1.22}, "bader_charge_e": -0.36, "bader_charges_e": {"B1": 0.74, "H2": -0.17, "H3": -0.36, "H4": -0.58}, "work_function_eV": {"the_layer_alone": 3.63, "with_it": 3.85}, "wavenumbers_cm-1": "291i 284 346 450 472 525 605 729 1317 1700 1858 2407", "to_the_nearest_spectators_Å": ["H4–H(l) 2.14", "H3–H(l) 2.38", "H2–O(l) 2.83"], "structure_Å": "B1 0.00 0.00 1.39; H2 -1.67 -1.45 1.44; H3 1.10 -0.80 1.60; H4 -0.20 0.34 2.54; Ru(s) -1.41 -0.83 -0.06; Ru(s) -0.03 1.58 -0.09; Ru(s) 1.32 -0.80 -0.12; H(l) -2.19 1.13 2.53; H(l) 3.20 -1.55 2.46; O(l) 0.15 -3.56 1.93"}}, "notes": ["Some of the clean face's values are from a cell of another width.", "Where a top lies below the reactants or the products, the barrier is only the rise to the higher of those."], "doubts": ["The barrier to getting through the layer from the gas has no estimate here, and may be what limits this step."], "run_times": ["a search for a fragment's layers with the learned potential PET-MAD (226 atoms): 8,138 s on 16 vCPUs (AMD EPYC).", "anneals by molecular dynamics, and relaxations with a learned potential, and not DFT (156 atoms): 108 s on one shared H100.", "relaxations with a learned potential, and not DFT (156 atoms): 3 s on one shared H100.", "rev-vdW-DF2 relaxation of a slab in our DFT code, 4 runs (156 atoms): 301 to 1,219 s each on 16 vCPUs (AMD EPYC).", "a run of our DFT code that needed more memory (156 atoms): 382 s on 16 vCPUs (AMD EPYC).", "rev-vdW-DF2 single point on a slab in our DFT code, with a search for lower electronic states (156 atoms): 546 s on 32 vCPUs (AMD EPYC).", "a search for a fragment's poses with the learned potential PET-MAD (104 atoms): 178 s on 16 vCPUs (AMD EPYC).", "a search for a step's saddles with the learned potential PET-MAD, 2 runs (104 to 160 atoms): 896 to 2,048 s each on 16 vCPUs (Intel Xeon).", "a search for a fragment's poses among spectators with the learned potential PET-MAD (160 atoms): 675 s on 16 vCPUs (Intel Xeon).", "rev-vdW-DF2 search for a saddle and its ends in our DFT code, with the learned potential PET-MAD choosing the steps (160 atoms): 3,334 s on 16 vCPUs (AMD EPYC).", "rev-vdW-DF2 single point on a slab in our DFT code, with a search for lower electronic states, 3 runs (156 to 160 atoms): 96 to 1,176 s each on 16 vCPUs (AMD EPYC).", "r²SCAN+rVV10 single point on a slab in our DFT code, with a search for lower electronic states, 2 runs (156 to 160 atoms): 575 to 581 s each on 16 vCPUs (AMD EPYC).", "optB88-vdW single point on a slab in our DFT code, with a search for lower electronic states, 2 runs (156 to 160 atoms): 149 to 174 s each on 16 vCPUs (AMD EPYC).", "RPBE single point on a slab in our DFT code, with a search for lower electronic states, 2 runs (156 to 160 atoms): 105 to 143 s each on 16 vCPUs (AMD EPYC).", "rev-vdW-DF2 force constants of an adsorbate by finite differences in our DFT code (160 atoms): 1,226 s on 16 vCPUs (AMD EPYC)."]}